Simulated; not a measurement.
{"formula": "PdSc6Se3S2", "space_group": "C2/m", "property": "plasma frequency and Fermi velocity", "method": {"name": "r²SCAN", "program": "The DFT code and BoltzTraP2 26.3.1", "known_error": "In our tests on 28 metals, its plasma frequencies missed the measured ones by 13% in the median and were mostly too high, most of all in the magnets Fe and FeSn, at 1.7 and 2.6 times the measured."}, "notes": ["BoltzTraP2 interpolated the bands from 6421 irreducible k-points. The sums over the Fermi surface are at 300 K, without spin–orbit coupling. The plasma frequency is Drude's, unscreened. All electrons are taken to have one mean free path λ, which isn't calculated. Correlations that make electrons heavier are left out."], "structure": {"cell": {"a": 16.65, "b": 3.75, "c": 7.695, "beta": 103.34}, "sites": [["Pd", "2a", 0, 0, 0], ["Sc", "4i", 0.1661, 0, 0.0993], ["Sc", "4i", 0.1719, 0, 0.5717], ["Sc", "4i", 0.4956, 0, 0.7578], ["Se", "2c", 0, 0, 0.5], ["Se", "4i", 0.3326, 0, 0.1679], ["S", "4i", 0.3318, 0, 0.6635]], "relaxed_in": "r²SCAN", "starting_structure": "a calculated one from the Alexandria database"}, "values": {"plasma_frequency_eV": 2.55, "rms_fermi_velocity_1e5_m_per_s": 3.17, "resistivity_times_mean_free_path_1e-16_ohm_m2": 25.5, "lowest_plasma_frequency_eV": 1.98, "highest_plasma_frequency_eV": 2.96, "resistivity_times_mean_free_path_along_best_axis_1e-16_ohm_m2": 20.0, "resistivity_times_mean_free_path_along_worst_axis_1e-16_ohm_m2": 39.5}, "ground_state": {"method": "r²SCAN", "program": "dft", "energy_above_hull_meV_per_atom": 75, "magnetic_order": "none"}, "notes_on_the_results": {"notes": ["The plasma frequency is 2.96 eV along b, 2.61 at 5° from the normal to the ab plane and 1.98 at 5° from a, with a root mean square of 2.55. On their own k-mesh, these sums have 0.48 states per eV and atom at the Fermi level.", "The resistivity times λ is 20.0 × 10⁻¹⁶ Ω m² along b, 23.6 at 5° from the normal to the ab plane and 39.5 at 5° from a, with a harmonic mean of 25.5."]}, "run_times": {"this_property": ["r²SCAN single point with band energies, 13 runs (12 atoms, 192 k-points): from 16 s (bands at 112 k-points) to 71 s (bands at 1,605 k-points) on 16 vCPUs (AMD EPYC), summing to 7.0 min.", "BoltzTraP2, band interpolation and Boltzmann transport, 4 runs (12 atoms): from 2 s (5 bands, 112 irreducible k-points) to 18 s (6 bands, 2,018 irreducible k-points) on 4 vCPUs (Intel Xeon), summing to 27 s.", "BoltzTraP2, band interpolation and Boltzmann transport (12 atoms, 6 bands, 6,421 irreducible k-points): 96 s on 32 vCPUs (AMD EPYC).", "Together these used 2.8 vCPU-hours."]}}